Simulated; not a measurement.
{"formula": "Rb2NaScCl6", "space_group": "Fm-3m", "property": "refractive index and optical absorption", "method": {"name": "r²SCAN+rVV10 by independent particles, moved to HSE06's gap, without excitons, local fields, phonons or spin–orbit coupling", "program": "dft", "known_error": "In our tests on 54 crystals with direct gaps over 1.2 eV, it missed the refractive index measured below the gap by 3% on average, while Abbe numbers were about a quarter too high, and absorption near the edge was often only half the measured."}, "notes": ["The onsets rest on HSE06's gap, which is too narrow in such halides, and leave out excitons, which lower a real edge and so take back part of that error. In our tests on five, that gap lay from 1.5 eV under the measured edge of absorption to 0.3 above it.", "The remaining notes are on the crystal's structure and ground state.", "The gap of a halide in r²SCAN+rVV10 is typically 25 to 35% too narrow, by our tests."], "structure": {"cell": {"a": 10.275}, "sites": [["Rb", "8c", 0.25, 0.25, 0.25], ["Na", "4a", 0, 0, 0], ["Sc", "4b", 0.5, 0.5, 0.5], ["Cl", "24e", 0.2595, 0, 0]], "relaxed_in": "r²SCAN+rVV10", "starting_structure": "a calculated one from the Materials Project"}, "values": {"refractive_index_at_long_wavelengths": 1.68, "electronic_permittivity": 2.81, "refractive_index_at_589_nm": 1.7, "abbe_number": 38, "onset_of_direct_absorption_at_1_per_μm_eV": 5.66, "onset_above_band_gap_eV": 0.12, "onset_of_direct_absorption_at_10_per_μm_eV": 5.89, "direct_absorption_at_589_nm_per_μm": 0, "efficiency_of_an_ideal_solar_cell_0.5_μm_thick_by_direct_absorption_percent": 0.0}, "ground_state": {"method": "r²SCAN+rVV10", "program": "dft", "energy_above_hull_meV_per_atom": 0, "magnetic_order": "none"}, "notes_on_the_results": {"notes": ["Every transition is moved up by 1.14 eV, which makes the least direct gap 5.54 eV, as in HSE06. That is also its band gap.", "The transition across r²SCAN+rVV10's least direct gap, at Γ, is forbidden or nearly so: its Kane energy 2|p|²/m is under 0.01 eV. The first transition at that point whose mean Kane energy is 1 eV or more lies 0.31 eV higher.", "Up to 13 eV, the mean ε₂, smoothed by 0.1 eV, has 5 peaks, of which the lowest in energy and the most prominent are 3.7 at 6.1 eV, 2.4 at 7.7 eV, 2.8 at 8.9 eV and 3.6 at 10.3 eV."]}, "run_times": {"this_property": ["HSE06 single point with band energies (10 atoms, 3×3×3 k-mesh, bands at 3 k-points): 15 s on 16 vCPUs (Intel Xeon).", "r²SCAN+rVV10 single point with independent-particle optics (10 atoms, 4×4×4 k-mesh, 94 bands, k·p interpolation between the k-points): 39 s on 4 vCPUs (Intel Xeon).", "r²SCAN+rVV10 single point with independent-particle optics (10 atoms, 4×4×4 k-mesh, 1 k-point for the optics, 30 empty bands): 15 s on 4 vCPUs (Intel Xeon).", "Together these used 7.6 vCPU-minutes."]}}